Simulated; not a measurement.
{"fragment": "CH3O", "formula": "CH3O", "covered_by": "F*, 12 in the cell, or 11.6 a nm²", "face": "Ir(111)", "about": "Part of a network of reactions for the thermal atomic layer deposition of Ir on itself. The slab was cut from the crystal at rev-vdW-DF2's lattice (a = 3.859 Å), and is 11.1 Å thick, with its lowest 67% of atoms held. In rev-vdW-DF2's tests of this slab with Cl, CO and an adatom, a finer k-mesh than the energies' moved an energy of adsorption by up to 0.02 eV (1.0%), a wider cell (where the site was the same) by 0.05 eV (2.3%), and more held layers by 0.06 eV (2.9%), where the percentages are of those energies' mean size.", "method": "Plane-wave PAW DFT in our DFT code. rev-vdW-DF2 made the structures and vibrations, from starts that learned potentials proposed, and r²SCAN+rVV10, optB88-vdW and RPBE are single points on those structures. optB88-vdW is close kin to rev-vdW-DF2, so their agreement shows little. RPBE has no dispersion, so it binds large fragments too weakly, to the slab and to each other. A star marks what is adsorbed. Energies are electronic, with no zero-point energy unless they say so. PET-MAD ran with D3 dispersion. The slab is Ir96, with its lowest 64 atoms held, in a cell of 1.03 nm² by 27.5 Å, with a dipole correction. Its k-mesh is 2×2 shifted for structures and 3×3 shifted for energies, which are extrapolated from a Gaussian smearing of 0.2 eV. Each energy had a search for lower electronic states. rev-vdW-DF2's also tested for a magnet, and the other methods have spin only where it found one. In a bond or a structure the slab's atoms are marked (s) and the layer's (l), and z is from the slab's highest atom under the layer alone. Atoms count as bonded within 1.22 times the sum of their covalent radii plus 0.1 Å, and hollows of different stacking aren't told apart. Wavenumbers are with the slab held still, so by the reduced mass the stretch of a bond to one of its atoms is too low, by up to about half where that atom is much the lighter. The layer is held still too, so the stretch of a heavy atom's bond to one of its light atoms can be several times too low. The layer's copies are spectators, and whatever the equation names is added to them. Every structure has that same count, which stay whole on the slab but are arranged anew, and its energy is taken against the layer alone, as its own search arranged it, which needn't be the lowest way. What is added can squeeze the spectators into the rest of a small cell, which can cost more than on a wide face at this coverage. Only a metal atom that is added, bare or in a complex, may bond to spectators, and not if one of its ligands is their like. Any other bond to one counts as another species, and so as another step. Whether such a layer would form, or last at a process's temperature, isn't tested here.", "the_layer_alone_in_rev-vdW-DF2": {"copies_by_their_bonds": {"F to 1 Ir": 12}}, "known_errors": ["Against 9 binding energies of H, O and small molecules on Ru, Rh and Ir, derived from measurements, the mean absolute error was 0.33 eV (29% of the mean size) in rev-vdW-DF2, 0.49 (43%) in r²SCAN+rVV10, 0.33 (29%) in optB88-vdW and 0.29 (25%) in RPBE. In rev-vdW-DF2, all of them were too strong. RPBE's error is mostly that of NH₃ and two alkanes, which it binds too weakly or not at all. In rev-vdW-DF2, 7 differences between them of over 0.2 eV (0.61 on average) were 25% off, and 100% had the right sign. So rev-vdW-DF2 missed our pass mark (0.2 eV and 25%, with differences under 50% off and 85% right in sign). Trends between faces are barely tested. No measured case had a halogen, a precursor or a large ligand, or was on Mo or a compound.", "That check is of clean faces. Among spectators only two values were checked, water's binding among O on Ru and CO's barrier to burning among O on Rh (with 0.44 of a layer, against the measured 0.5), and the mean absolute error was 0.18 eV (20% of the mean size) in rev-vdW-DF2, 0.33 (37%) in r²SCAN+rVV10, 0.18 (21%) in optB88-vdW and 0.27 (30%) in RPBE. These are too few for a pass.", "A lower arrangement may exist. A fragment that is no step's reactant has seldom had such a start.", "Of 161 random states and tops on covered faces, a search twice as long from another seed found one lower by over 0.1 eV for 29 (18%), by 1.12 eV at most, and only a higher one for 25. It found one for 1 of the 2 that had none.", "In 14 random cases with no spin in the narrower cells, VASP's r²SCAN+rVV10 gave the saddles' heights over their two ends within 0.008 eV of this program's on average (1.0% of their mean size), and 0.04 eV at worst."], "search": "The learned potential PET-MAD relaxed 72 starts, and then 32 changes to the lowest. Some were set aside, as it bonded to a spectator (14 starts); it broke up (2 starts). Another learned potential relaxed the lowest again. DFT relaxed 4 of the proposed structures.", "reaction": "CH4(g) + H2O(g) → CH3O* + 1.5 H2(g)", "its_energy_eV": {"covered": {"rev-vdW-DF2": 0.41, "r²SCAN+rVV10": 0.36, "optB88-vdW": 0.3, "RPBE": 1.35, "range": "1.05 eV, 174% of their mean size (0.11 eV without RPBE)", "signs": "agree"}, "clean": {"rev-vdW-DF2": 1.13, "r²SCAN+rVV10": 1.09, "optB88-vdW": 1.07, "RPBE": 1.99}}, "rise_from_the_clean_face_eV": {"rev-vdW-DF2": -0.72, "r²SCAN+rVV10": -0.73, "optB88-vdW": -0.77, "RPBE": -0.63, "range": "0.14 eV, 20% of their mean size (0.05 eV without RPBE)", "signs": "agree"}, "in_rev-vdW-DF2": {"bonded": "O to 3 Ir", "bonded_on_the_clean_face": "O to 3 Ir", "bonds_to_the_slab_Å": {"O5–Ir(s)": [2.16, 2.16, 2.19]}, "own_bonds_Å": {"C1–H2": 1.1, "C1–H3": 1.1, "C1–H4": 1.1, "C1–O5": 1.47}, "bader_charge_e": -0.22, "bader_charges_e": {"C1": 0.37, "H2": 0.11, "H3": 0.1, "H4": 0.1, "O5": -0.91}, "work_function_eV": {"the_layer_alone": 8.29, "with_it": 7.56}, "wavenumbers_cm-1": "124 130 162 317 328 330 862 1112 1113 1386 1407 1409 2955 3063 3064", "to_the_nearest_spectators_Å": ["H2–F(l) 2.34", "H4–F(l) 2.38", "H3–F(l) 2.38"], "structure_Å": "C1 0.00 0.00 2.91; H2 0.90 -0.56 3.20; H3 -0.92 -0.50 3.23; H4 0.04 1.05 3.23; O5 -0.02 0.02 1.44; Ir(s) -0.03 -1.54 -0.06; Ir(s) -1.39 0.82 -0.06; Ir(s) 1.32 0.80 -0.06; F(l) 2.59 -1.50 1.90; F(l) -0.10 3.02 1.91; F(l) -2.63 -1.49 1.90"}, "run_times": ["a search for a fragment's layers with the learned potential PET-MAD (118 atoms): 2,085 s on 16 vCPUs (AMD EPYC).", "anneals by molecular dynamics, and relaxations with a learned potential, and not DFT (108 atoms): 127 s on one shared H100.", "relaxations with a learned potential, and not DFT, 2 runs (108 to 113 atoms): 1 to 2 s each on one shared H100.", "rev-vdW-DF2 relaxation of a slab in our DFT code, 8 runs (108 to 113 atoms): 71 to 627 s each on 16 vCPUs (AMD EPYC, Intel Xeon).", "rev-vdW-DF2 single point on a slab in our DFT code, with a search for lower electronic states, 3 runs (108 to 113 atoms): 63 to 505 s each on 16 vCPUs (AMD EPYC).", "a search for a fragment's poses with the learned potential PET-MAD (101 atoms): 302 s on 16 vCPUs (AMD EPYC).", "a search for a fragment's poses among spectators with the learned potential PET-MAD (113 atoms): 605 s on 16 vCPUs (Intel Xeon).", "r²SCAN+rVV10 single point on a slab in our DFT code, with a search for lower electronic states, 2 runs (108 to 113 atoms): 289 to 305 s each on 16 vCPUs (AMD EPYC).", "optB88-vdW single point on a slab in our DFT code, with a search for lower electronic states, 2 runs (108 to 113 atoms): 67 to 123 s each on 16 vCPUs (AMD EPYC).", "RPBE single point on a slab in our DFT code, with a search for lower electronic states, 2 runs (108 to 113 atoms): 52 to 89 s each on 16 vCPUs (AMD EPYC).", "rev-vdW-DF2 force constants of an adsorbate by finite differences in our DFT code (113 atoms): 904 s on 16 vCPUs (AMD EPYC)."]}